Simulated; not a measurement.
{"formula": "FeS2", "space_group": "C2/m", "property": "effective masses", "method": {"name": "r²SCAN without spin–orbit coupling or phonons, as the bare bands' conductivity masses, averaged over each edge's carriers at 300 K", "program": "The DFT code and BoltzTraP2 26.3.1", "known_error": "We have no test on the edges of a gap that may lie between d levels, whose masses depend strongly on the functional."}, "notes": ["A carrier's mass is the harmonic mean over directions.", "The distance to the next band is the least at one k-point, among the states within 0.1 eV of the edge.", "Coordinates of k are in the reciprocal axes of the conventional cell."], "caution": "Some of these results are doubtful; see the notes after them.", "structure": {"cell": {"a": 16.608, "b": 3.4, "c": 4.482, "beta": 97.85}, "sites": [["Fe", "2a", 0, 0, 0], ["Fe", "4i", 0.3386, 0, 0.4269], ["S", "4i", 0.1261, 0, 0.8588], ["S", "4i", 0.2003, 0, 0.2985], ["S", "4i", 0.461, 0, 0.6818]], "relaxed_in": "r²SCAN", "starting_structure": "a calculated one from the Alexandria database"}, "values": {"electron_mass_mₑ": 1.3, "electron_masses_by_direction_mₑ": {"at 12° from a": 0.79, "along b": 1.4, "at 12° from the normal to the ab plane": 3.9}, "electron_density_of_states_mass_mₑ": 1.6, "effective_density_of_conduction_states_at_300_K_per_cm3": 4.9e+19, "conduction_bottom_at": "zone-boundary point k = (1, 0, 0)", "distance_to_the_next_conduction_band_eV": 0.48, "hole_mass_mₑ": 1.3, "hole_masses_by_direction_mₑ": {"at 3° from c": 0.7, "along b": 1.7, "at 3° from the normal to the bc plane": 3.7}, "hole_density_of_states_mass_mₑ": 1.6, "effective_density_of_valence_states_at_300_K_per_cm3": 5.1e+19, "valence_top_at": "zone-boundary point k = (0, 0, 0.5)", "distance_to_the_next_valence_band_eV": 0.32}, "ground_state": {"method": "r²SCAN", "program": "dft", "energy_above_hull_meV_per_atom": 95, "magnetic_order": "none"}, "notes_on_the_results": {"notes": ["The gap of these bands, 0.94 eV, is well under HSE06's with spin–orbit coupling, 1.82, but HSE06 can overstate the gaps of such compounds, so either may be the nearer.", "The remaining notes are on the crystal's structure and ground state.", "The crystal lies 95 meV per atom above another structure of this formula, a measured one (COD 9013067) in space group Pnnm.", "Another structure of this formula, a measured one (COD 7700358) in space group Pa-3, lies 84 meV per atom below the crystal.", "At its size, the gap in r²SCAN is typically 20 to 40% too narrow, by our tests, and can be under half the real one."]}, "run_times": {"this_property": ["r²SCAN single point with band energies (9 atoms, 80 k-points, bands at 121 k-points): 17 s on 4 vCPUs (Intel Xeon).", "r²SCAN single point with band energies, 4 runs (9 atoms, 80 k-points): from 4 s (bands at 301 k-points) to 13 s (bands at 320 k-points) on 16 vCPUs, summing to 29 s.", "BoltzTraP2, band interpolation and Boltzmann transport (9 atoms, 5 bands, 645 irreducible k-points): 13 s on 4 vCPUs (AMD EPYC).", "Together these used 9.7 vCPU-minutes."]}}